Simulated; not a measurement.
{"formula": "C7H7BrN2O", "space_group": "P2_1", "property": "effective masses", "method": {"name": "r²SCAN+rVV10 without spin–orbit coupling or phonons, as the bare bands' conductivity masses, averaged over each edge's carriers at 300 K", "program": "The DFT code and BoltzTraP2 26.3.1"}, "notes": ["A carrier's mass is the harmonic mean over directions.", "The distance to the next band is the least at one k-point, among the states within 0.1 eV of the edge.", "Coordinates of k are in the reciprocal axes of the conventional cell.", "The remaining notes are on the crystal's structure and ground state.", "In a crystal of molecules, the gap in r²SCAN+rVV10 was typically 35 to 45% narrower than by G₀W₀ in our tests."], "caution": "Some of these results are doubtful; see the notes after them.", "values": {"electron_mass_mₑ": 2.7, "electron_masses_by_direction_mₑ": {"along b": 1.7, "along a": 2.0, "normal to the ab plane": 47}, "electron_density_of_states_mass_mₑ": 4.4, "effective_density_of_conduction_states_at_300_K_per_cm3": 2.3e+20, "conduction_bottom_at": "near k = (0, 0.47, 0.5)", "distance_to_the_next_conduction_band_eV": 0.0, "hole_mass_mₑ": 3.3, "hole_masses_by_direction_mₑ": {"at 18° from c": 1.4, "along b": 9.8, "at 18° from the normal to the bc plane": 10}, "hole_density_of_states_mass_mₑ": 4.6, "effective_density_of_valence_states_at_300_K_per_cm3": 2.5e+20, "valence_top_at": "zone-boundary point k = (0.5, 0, −0.5)", "distance_to_the_next_valence_band_eV": 0.04}, "structure": {"cell": {"a": 4.577, "b": 5.312, "c": 15.518, "beta": 96.89}, "sites": [["C", "2a", -0.001, 0, 0.2569], ["C", "2a", 0.0784, 0.8376, 0.1936], ["C", "2a", 0.1482, 0.9889, 0.3401], ["C", "2a", 0.2214, 0.3655, 0.0922], ["C", "2a", 0.3041, 0.6633, 0.2141], ["C", "2a", 0.3737, 0.8177, 0.3617], ["C", "2a", 0.4499, 0.6543, 0.2983], ["H", "2a", -0.0326, 0.8499, 0.128], ["H", "2a", 0.1776, 0.6339, 0.7589], ["H", "2a", 0.2355, 0.0995, 0.9985], ["H", "2a", 0.3793, 0.9734, 0.8472], ["H", "2a", 0.3752, 0.0187, 0.6854], ["H", "2a", 0.4196, 0.7073, 0.954], ["H", "2a", 0.4877, 0.8094, 0.4269], ["O", "2a", 0.0533, 0.8766, 0.9129], ["N", "2a", 0.358, 0.2194, 0.0389], ["N", "2a", 0.4003, 0.5019, 0.1513], ["Br", "2a", 0.0425, 0.2144, 0.4264]], "relaxed_in": "r²SCAN+rVV10", "starting_structure": "a measured one from the Crystallography Open Database"}, "ground_state": {"method": "r²SCAN+rVV10", "program": "dft", "energy_above_hull_meV_per_atom": 225, "magnetic_order": "none"}, "notes_on_the_results": {"on_the_method": {"known_error": "We have no test on crystals of molecules or on bands as narrow as its holes', whose masses depend strongly on the functional, and whose real carriers often hop as small polarons."}}, "run_times": {"this_property": ["r²SCAN+rVV10 single point with band energies, 6 runs (36 atoms, 24 k-points): from 9 s (bands at 1 k-point) to 2.2 min (bands at 281 k-points) on 16 vCPUs, summing to 5.0 min.", "BoltzTraP2, band interpolation and Boltzmann transport (36 atoms, 6 bands, 548 irreducible k-points): 4 s on 4 vCPUs (AMD EPYC).", "Together these used 79 vCPU-minutes."]}}